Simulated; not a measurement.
{"formula": "FeCoAs", "space_group": "P-62m", "property": "Raman spectrum", "method": {"name": "harmonic modes at Γ, from force constants by displacements in r²SCAN", "program": "The DFT code, with our own scripts for the modes and their symmetries", "known_error": "In our tests on 8 metals, half of 23 measured Raman lines were met within 2.1%, but three were 13 to 15% off."}, "notes": ["Only a few kinds of bond are examined in naming a mode's motion, so it may also stretch others.", "The lines' areas aren't calculated.", "Scattering by magnons is left out.", "The k-points can move a metal's low modes far: in our tests a denser mesh raised one by half in one metal, and made a large imaginary one real in another.", "The remaining notes are on the crystal's structure and ground state.", "r²SCAN puts the magnetic metals Cr, Fe and Co too low in energy beside many of their compounds, so one that has been made can seem unstable, most of all where that element is among its competing phases.", "r²SCAN can give a metal moments that are too large, or that the real one lacks, and can choose the wrong order."], "caution": "Some of these results are doubtful; see the notes after them.", "values": {"lines_allowed_by_symmetry": 10, "strongest_line_cm-1": null, "strongest_line_percent_of_area": null, "strongest_line_efficiency_1e-9_per_cm_per_sr": null, "total_efficiency_1e-9_per_cm_per_sr": null, "lines": [{"frequency_cm-1": 113, "symmetry": "E′", "kinetic_energy_and_motion": "Fe 47%, As 39%"}, {"frequency_cm-1": 149, "symmetry": "E′", "kinetic_energy_and_motion": "Fe 37%, As 34%, Co 29%"}, {"frequency_cm-1": 166, "symmetry": "E″", "kinetic_energy_and_motion": "Co 99%; stretches Co–As"}, {"frequency_cm-1": 178, "symmetry": "E′", "kinetic_energy_and_motion": "Fe 57%, Co 25%, As 19%; stretches Fe–As"}, {"frequency_cm-1": 179, "symmetry": "A1′", "kinetic_energy_and_motion": "Fe 97%"}, {"frequency_cm-1": 185, "symmetry": "E″", "kinetic_energy_and_motion": "Fe 99%; stretches Fe–As"}, {"frequency_cm-1": 256, "symmetry": "E′", "kinetic_energy_and_motion": "As 69%, Fe 26%; stretches Fe–As"}, {"frequency_cm-1": 274, "symmetry": "A1′", "kinetic_energy_and_motion": "Co 97%; stretches Co–As"}, {"frequency_cm-1": 290, "symmetry": "E′", "kinetic_energy_and_motion": "As 55%, Co 42%; stretches Co–As"}, {"frequency_cm-1": 306, "symmetry": "E′", "kinetic_energy_and_motion": "Co 56%, As 44%; stretches Co–As"}], "optical_modes_by_where_symmetry_allows_them": {"Raman": "2A1′ + 2E″", "infrared": "3A2″", "Raman and infrared": "6E′", "neither Raman nor infrared": "A1″ + 2A2′"}}, "structure": {"cell": {"a": 6.006, "c": 3.59}, "sites": [["Fe", "3f", 0.4054, 0, 0], ["Co", "3g", 0.7468, 0, 0.5], ["As", "1a", 0, 0, 0], ["As", "2d", "1/3", "2/3", 0.5]], "relaxed_in": "r²SCAN", "starting_structure": "a calculated one from the Open Quantum Materials Database"}, "ground_state": {"method": "r²SCAN", "program": "dft", "energy_above_hull_meV_per_atom": 201, "magnetic_order": "antiferromagnetic"}, "notes_on_the_results": {"notes": ["In r²SCAN the crystal has no gap, so any laser would be in resonance.", "A separate calculation of its harmonic spectrum, by frozen waves, found no imaginary mode at its own wavevectors."]}, "run_times": {"this_property": ["r²SCAN finite-difference Γ-point phonons with their ground state (18 atoms, 448 k-points, spin-polarised): 66 min on 16 vCPUs (Intel Xeon)."]}}